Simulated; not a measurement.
{"material": "ZrO2 with Si on 12.5% of the cation sites, with the dopants in quasi-random arrangement 3, stress-free", "series": ["ZrO2 with 4 Si on cation sites, in a cell of 32 formula units, stress-free: the dopants' arrangement changes", "ZrO2 with n Si on cation sites, in a cell of 32 formula units, with the dopants in quasi-random arrangement 3, stress-free: the number n changes", "ZrO2 with 4 X on cation sites, in a cell of 32 formula units, with the dopants in quasi-random arrangement 3, stress-free: the element X changes"], "method": "Plane-wave PAW DFT in our DFT code, with static nuclei, in a neutral periodic cell of 32 formula units, Zr28Si4O64. Structures were searched with the learned potential PET-MAD, which also proposed the steps, and relaxed on r²SCAN+rVV10's forces at the k-point (¼, ¼, ¼). Values in r²SCAN, PBEsol and LDA are each relaxed again in that functional, on its own lattice, and HSE06's are single points on the r²SCAN+rVV10 structures. Energies, gaps and charges are taken on four k-points that include Γ, after a search for lower electronic states, which also tries spin in the main method, and in the others if the gap is narrow. A gap is between the last filled and the first empty level there, a defect's included. The smooth cutoff is centred at 570 eV, or 510 eV in HSE06. The cell's edges are free and its angles held, but for the monoclinic phase's own. The polar phase's long axis is a, its polar and spacer layers alternate along b, and its polar axis is c. Space groups are those of the pure oxides. Each phase was tested for a plateau by relaxing its atoms further, towards 0.001 eV/Å, and then its cell if they moved, and any fall of over 0.5 meV per formula unit was kept. The cations are in one fixed quasi-random arrangement. Coordinations are Hoppe's effective ones, with their weighted bond lengths. The search for the tetragonal phase leans against forms in which Hf and Zr lose their eighth bond, and of two searches for a sevenfold phase, one that keeps it whole is preferred to one that half collapses. Two cells' levels are lined up by the mean electrostatic potential at their O atoms. There is no vibrational, surface or interface energy.", "known_errors": ["The checks against measurements give mean differences, for r²SCAN+rVV10 unless another method is named. Our marks were set beforehand. A value's is in brackets, and changes between compositions or stresses have to be within 50% of their size, with 80% going the right way.", "The polar phase's lattice constants, against measured ones of HfO2 with Ce, Y or Zr and of ZrO2: 0.6% off on 16 values (mark 1%). This met our marks.", "The HSE06 gap, against a film of Hf0.5Zr0.5O2: 6% too high on 1 value (mark 10%). This met our marks.", "The tetragonal phase's energy over the monoclinic's at 0 K, against the heats of that change in hot HfO2 and ZrO2: 28% too high on 2 values (mark 30%); the change is 98% off. This missed our marks.", "Whether the dopants with which one lab found a high remanent polarisation (Y, La, Sr, Ba, Nd, Sm and Er) favour polar over monoclinic HfO2, at 6.25%, more than those with a low one (Al, Ga, In, Mg, Co and Ni): 42 of 42 pairs go the right way. This met our marks. The order within either group wasn't tested.", "Which way HfO2's phases move with more Y, Sr, Ba, Mg or Ce, against experiment: 5 of 6 go the right way. This met our marks. The wrong one is Mg's.", "Other dopants weren't checked, nor the effects of vacancies or strain.", "VASP's r²SCAN+rVV10 differs by 6% on 23 energies (of 36 meV per formula unit on average).", "In undoped crystals, on 33 energies (of 47 meV per formula unit on average), the differences from the RPA are 6% for r²SCAN+rVV10, 33% for r²SCAN, 13% for PBEsol, 35% for LDA and 50% for HSE06.", "A doped cell's stress-free phases are searched twice, the second time harder. So a lower form may remain.", "Another quasi-random arrangement of the dopants changed 84 energies between phases by 24% on average, and 28 meV per formula unit at most."], "doubts": ["Some of these results are doubtful; see the notes after them."], "energy_over_the_monoclinic_phase_meV_per_formula_unit": {"antipolar orthorhombic (Pbca)": {"r²SCAN+rVV10": 68.0, "r²SCAN": 79.9, "PBEsol": 78.9, "LDA": 66.5, "HSE06": 92.7, "methods_agree_on_the_sign": "yes"}, "tetragonal (P4₂/nmc)": {"r²SCAN+rVV10": -36.4, "r²SCAN": -21.4, "PBEsol": -19.0, "LDA": -36.8, "HSE06": -10.6, "methods_agree_on_the_sign": "yes"}}, "lowest_of_these": {"r²SCAN+rVV10": "tetragonal", "r²SCAN": "tetragonal", "PBEsol": "tetragonal", "LDA": "tetragonal", "HSE06": "tetragonal"}, "phases": {"polar orthorhombic (Pca2₁)": {"search": "PET-MAD relaxed 51 starts, of which 15 kept this phase, and r²SCAN+rVV10 refined 2.", "not_found": "In r²SCAN+rVV10 it relaxed to a structure nearer to the tetragonal phase. It ended 0.36 Å rms from the pure tetragonal phase, with 4 atoms over 0.7 Å from its sites, and 21% of the way to the Pbcn phase. That end lies at -36.4 meV per formula unit from the monoclinic phase."}, "monoclinic (P2₁/c)": {"search": "PET-MAD relaxed 59 starts, of which 55 kept this phase, and r²SCAN+rVV10 refined 5.", "r²SCAN+rVV10": {"a_b_c_A": [5.375, 5.083, 5.084], "angles_deg": [90.0, 90.0, 97.9], "volume_per_cation_site_A3": 34.4, "by_element": {"Si": {"coordination": 4.4, "bond_A": 1.711, "bader_charge_e": 3.3}, "Zr": {"coordination": 6.3, "bond_A": 2.123, "bader_charge_e": 2.68}, "O": {"coordination": 2.8, "bond_A": 2.026, "bader_charge_e": -1.38}}}, "r²SCAN": {"a_b_c_A": [5.397, 5.099, 5.102], "angles_deg": [90.0, 90.0, 98.2]}, "PBEsol": {"a_b_c_A": [5.354, 5.08, 5.077], "angles_deg": [90.0, 90.0, 98.3]}, "LDA": {"a_b_c_A": [5.302, 5.041, 5.037], "angles_deg": [90.0, 90.0, 98.2]}, "gap_eV": {"r²SCAN+rVV10": 4.25, "r²SCAN": 4.26, "PBEsol": 3.64, "LDA": 3.62, "HSE06": 5.38}}, "antipolar orthorhombic (Pbca)": {"search": "PET-MAD relaxed 75 starts, of which 75 kept this phase, and r²SCAN+rVV10 refined 5.", "r²SCAN+rVV10": {"a_b_c_A": [5.237, 5.009, 5.119], "volume_per_cation_site_A3": 33.57, "by_element": {"Si": {"coordination": 4.0, "bond_A": 1.661, "bader_charge_e": 3.29}, "Zr": {"coordination": 6.5, "bond_A": 2.139, "bader_charge_e": 2.69}, "O": {"coordination": 2.7, "bond_A": 2.018, "bader_charge_e": -1.38}}}, "r²SCAN": {"a_b_c_A": [5.25, 5.024, 5.136]}, "PBEsol": {"a_b_c_A": [5.216, 4.995, 5.108]}, "LDA": {"a_b_c_A": [5.18, 4.943, 5.038]}, "gap_eV": {"r²SCAN+rVV10": 4.04, "r²SCAN": 4.03, "PBEsol": 3.48, "LDA": 3.49, "HSE06": 5.17}}, "tetragonal (P4₂/nmc)": {"search": "PET-MAD relaxed 75 starts, of which 71 kept this phase, and r²SCAN+rVV10 refined 10.", "r²SCAN+rVV10": {"a_b_c_A": [5.267, 5.016, 5.04], "volume_per_cation_site_A3": 33.29, "by_element": {"Si": {"coordination": 4.4, "bond_A": 1.707, "bader_charge_e": 3.31}, "Zr": {"coordination": 6.4, "bond_A": 2.133, "bader_charge_e": 2.69}, "O": {"coordination": 2.8, "bond_A": 2.03, "bader_charge_e": -1.39}}, "rms_shift_from_the_pure_phase_A": 0.36, "share_of_Hf_and_Zr_with_eight_bonds_of_those_that_vacancies_allow": 0.39}, "r²SCAN": {"a_b_c_A": [5.291, 5.027, 5.05]}, "PBEsol": {"a_b_c_A": [5.248, 5.008, 5.032]}, "LDA": {"a_b_c_A": [5.188, 4.971, 4.998]}, "gap_eV": {"r²SCAN+rVV10": 4.35, "r²SCAN": 4.37, "PBEsol": 3.88, "LDA": 3.88, "HSE06": 5.51}}, "non-polar orthorhombic (Pbcn)": {"search": "PET-MAD relaxed 27 starts, of which 0 kept this phase, and r²SCAN+rVV10 refined 2.", "not_found": "In r²SCAN+rVV10 it relaxed to a structure nearer to the tetragonal phase. It ended 0.33 Å rms from the pure tetragonal phase, with 1 atom over 0.7 Å from its sites, and 20% of the way to the Pbcn phase. That end lies at -23.9 meV per formula unit from the monoclinic phase."}}, "r²SCAN+rVV10_structure_of_the_polar_start's_end": {"cell_A": [[10.533, 0.0, 0.0], [0.0, 10.031, 0.0], [0.0, 0.0, 10.081]], "fractional_positions": {"Si": "0.0807 0.9657 0.9914; 0.2774 0.2587 0.5075; 0.2460 0.4748 0.2962; 0.7576 0.0116 0.7698", "Zr": "0.0181 0.0217 0.5095; 0.9599 0.2326 0.2519; 0.9985 0.2512 0.7745; 0.9990 0.4863 0.0341; 0.9763 0.4985 0.5244; 0.9907 0.7546 0.2899; 0.0119 0.7635 0.7825; 0.2479 0.9951 0.2657; 0.2587 0.0095 0.7495; 0.2500 0.2580 0.0377; 0.2376 0.4963 0.7735; 0.2504 0.7172 0.0473; 0.2474 0.7281 0.5091; 0.4897 0.0139 0.0108; 0.4974 0.9865 0.5163; 0.4988 0.2576 0.2709; 0.4775 0.2612 0.7767; 0.5183 0.5252 0.0056; 0.5118 0.4938 0.5122; 0.5126 0.7588 0.2520; 0.4831 0.7453 0.7533; 0.7333 0.0098 0.2603; 0.7422 0.2438 0.0043; 0.7451 0.2437 0.5292; 0.7455 0.5081 0.2660; 0.7582 0.5223 0.7778; 0.7671 0.7842 0.0157; 0.7578 0.7691 0.5387", "O": "0.1515 0.0767 0.0926; 0.0858 0.1048 0.3381; 0.1777 0.1545 0.5996; 0.0839 0.0894 0.8633; 0.0850 0.3320 0.1368; 0.1800 0.3686 0.4114; 0.0766 0.4132 0.6707; 0.1450 0.3608 0.8995; 0.1697 0.5717 0.1850; 0.0855 0.6299 0.4255; 0.1582 0.6585 0.6773; 0.1066 0.6202 0.9232; 0.1031 0.8460 0.1360; 0.1527 0.8682 0.3933; 0.0954 0.9073 0.6582; 0.1833 0.8709 0.9029; 0.3868 0.1319 0.1501; 0.3270 0.1215 0.4096; 0.4211 0.1054 0.6591; 0.3337 0.1368 0.8955; 0.3278 0.3733 0.1985; 0.4129 0.3346 0.4393; 0.3187 0.3472 0.6544; 0.3887 0.3879 0.9158; 0.4111 0.6317 0.1355; 0.3307 0.5801 0.3868; 0.3930 0.6055 0.6339; 0.3558 0.6368 0.8888; 0.3541 0.8770 0.1280; 0.3979 0.8627 0.3808; 0.3431 0.8649 0.6276; 0.4260 0.9032 0.8606; 0.6300 0.1410 0.1480; 0.5905 0.1204 0.3987; 0.6780 0.0871 0.6498; 0.5811 0.1601 0.9083; 0.5817 0.3943 0.1469; 0.6539 0.3696 0.3904; 0.5870 0.3455 0.6361; 0.6462 0.4024 0.8915; 0.6656 0.6393 0.1285; 0.5836 0.6110 0.3687; 0.6502 0.6072 0.6300; 0.6129 0.6618 0.8832; 0.6037 0.8877 0.1256; 0.6510 0.8682 0.3865; 0.5931 0.8504 0.6277; 0.6872 0.9292 0.8909; 0.8659 0.1181 0.1216; 0.8393 0.1207 0.3861; 0.9254 0.1635 0.6096; 0.8283 0.1384 0.8457; 0.8338 0.3732 0.1375; 0.9012 0.3746 0.3869; 0.8303 0.3930 0.6398; 0.8947 0.3785 0.8955; 0.9172 0.6095 0.1662; 0.8338 0.6282 0.4057; 0.9004 0.6477 0.6529; 0.8622 0.6443 0.9026; 0.8412 0.8558 0.1876; 0.9079 0.8689 0.4388; 0.8429 0.8948 0.6952; 0.9477 0.8874 0.9448"}}, "notes_on_the_results": {"doubts": ["The cell that is listed as the monoclinic phase is strongly distorted, and lies 37% of the way to the tetragonal phase.", "The cell that is listed as tetragonal is so only on average. It has distorted with the cell's own period, and only 39% of the Hf and Zr that could have eight bonds keep them. An undistorted tetragonal phase would lie higher."]}, "run_times": ["one phase's search with PET-MAD, and its r²SCAN+rVV10 relaxations in our DFT code, 5 runs (96 atoms): 353 to 681 s each on 4 vCPUs (AMD EPYC).", "one phase's search with PET-MAD, and its r²SCAN+rVV10 relaxations in our DFT code, 5 runs (96 atoms): 464 to 1,566 s each on 8 vCPUs (AMD EPYC, Intel Xeon).", "tighter r²SCAN+rVV10 relaxations of the phases in our DFT code, 3 runs (96 atoms): 58 to 66 s each on 8 vCPUs (Intel Xeon).", "r²SCAN+rVV10 single points in our DFT code, with a search for lower electronic states and Bader charges (96 atoms): 766 s on 8 vCPUs (Intel Xeon).", "the phases, bands and saddle relaxed again in r²SCAN, in our DFT code, with steps from PET-MAD (96 atoms): 198 s on 8 vCPUs (Intel Xeon).", "tighter r²SCAN relaxations of the phases in our DFT code (96 atoms): 177 s on 8 vCPUs (Intel Xeon).", "r²SCAN single points in our DFT code, with a search for lower electronic states (96 atoms): 518 s on 8 vCPUs (Intel Xeon).", "the phases, bands and saddle relaxed again in PBEsol, in our DFT code, with steps from PET-MAD (96 atoms): 381 s on 8 vCPUs (Intel Xeon).", "tighter PBEsol relaxations of the phases in our DFT code (96 atoms): 133 s on 8 vCPUs (Intel Xeon).", "PBEsol single points in our DFT code, with a search for lower electronic states (96 atoms): 103 s on 8 vCPUs (Intel Xeon).", "the phases, bands and saddle relaxed again in LDA, in our DFT code, with steps from PET-MAD (96 atoms): 197 s on 8 vCPUs (Intel Xeon).", "tighter LDA relaxations of the phases in our DFT code (96 atoms): 99 s on 8 vCPUs (Intel Xeon).", "LDA single points in our DFT code, with a search for lower electronic states (96 atoms): 79 s on 8 vCPUs (Intel Xeon).", "HSE06 single points in our DFT code, with a search for lower electronic states (96 atoms): 624 s on 16 vCPUs (AMD EPYC)."]}